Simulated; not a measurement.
{"formula": "C10H7BrN2O2", "space_group": "P-1", "property": "band gap under pressure", "method": {"name": "r²SCAN+rVV10, from cells of slightly less and more volume with the shape and atoms relaxed, at 0 K", "program": "dft", "known_error": "In our tests of r²SCAN on nine mostly stiff crystals without moments, the gap's dE/d ln V was on average 1.0 eV from the measured one and its dE/dP 7 meV per GPa, though a soft crystal's error per GPa can be many times that."}, "notes": ["Its molecules, chains or layers are only weakly bound to one another, so the modulus, and any slope per GPa, is rough."], "caution": "Some of these results are doubtful; see the notes after them.", "values": {"gap_slope_with_pressure_meV_per_GPa": -69.5, "gap_slope_with_log_volume_eV": 0.78, "least_direct_gap_slope_with_log_volume_eV": 0.63, "hydrostatic_bulk_modulus_GPa": 11.2}, "structure": {"cell": {"a": 5.851, "b": 7.409, "c": 11.299, "alpha": 76.85, "beta": 77.7, "gamma": 86.46}, "sites": [["C", "2i", 0.0237, 0.4482, 0.3583], ["C", "2i", 0.024, 0.9485, 0.7349], ["C", "2i", 0.0455, 0.6184, 0.1476], ["C", "2i", 0.0638, 0.1177, 0.1358], ["C", "2i", 0.0822, 0.4402, 0.7312], ["C", "2i", 0.1479, 0.9485, 0.3128], ["C", "2i", 0.2569, 0.396, 0.327], ["C", "2i", 0.2793, 0.5631, 0.1169], ["C", "2i", 0.349, 0.9491, 0.2129], ["C", "2i", 0.3852, 0.4505, 0.2066], ["H", "2i", 0.0763, 0.5968, 0.5483], ["H", "2i", 0.1457, 0.8764, 0.4073], ["H", "2i", 0.1987, 0.9187, 0.6885], ["H", "2i", 0.2262, 0.2125, 0.9093], ["H", "2i", 0.2623, 0.3953, 0.7068], ["H", "2i", 0.3778, 0.6129, 0.0237], ["H", "2i", 0.4335, 0.5929, 0.8172], ["O", "2i", 0.29, 0.054, 0.1039], ["O", "2i", 0.4581, 0.1215, 0.7888], ["N", "2i", 0.0446, 0.778, 0.9431], ["N", "2i", 0.0661, 0.2694, 0.9397], ["Br", "2i", 0.4003, 0.2461, 0.4527]], "relaxed_in": "r²SCAN+rVV10", "starting_structure": "a measured one from the Crystallography Open Database"}, "ground_state": {"method": "r²SCAN+rVV10", "program": "dft", "energy_above_hull_meV_per_atom": 346, "band_gap_eV": 1.65, "magnetic_order": "none"}, "notes_on_the_results": {"notes": ["With 2% less and more volume (steps of 0.02 in ln V), and the shape and atoms relaxed, the pressure changes by +0.24 and −0.20 GPa, which is a bulk modulus of 11.2 GPa. Each 1% of volume changes a by 0.22%, b by 0.44% and c by 0.34%, and the angles too.", "The r²SCAN+rVV10 gap changes by −16 meV when squeezed and by +15 meV when stretched, so dE/d ln V is 0.78 eV and dE/dP is −69.5 meV per GPa.", "The least direct gap changes by −12 meV when squeezed and by +13 meV when stretched, so its dE/d ln V is 0.63 eV and its dE/dP is −56.7 meV per GPa.", "A slope of under 1 eV in the volume is within the method's error, so even its sign is unsure.", "The remaining notes are on the crystal's structure and ground state.", "In our tests on crystals of molecules, so narrow a gap in r²SCAN+rVV10 was typically 25 to 40% narrower than HSE06's, which may itself be too narrow."]}, "run_times": {"this_property": ["r²SCAN+rVV10 relaxation in a fixed cell, 11 runs (44 atoms, 96 k-points): from 28 s (1 step) to 86 s (10 steps) on 16 vCPUs (Intel Xeon), summing to 11 min.", "r²SCAN+rVV10 single point with band energies, 3 runs (44 atoms, 24 k-points): from 10 s (bands at 45 k-points) to 11 s (bands at 53 k-points) on 16 vCPUs (Intel Xeon), summing to 32 s.", "Together these used 3.1 vCPU-hours."]}}